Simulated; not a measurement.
{"formula": "PrRhO3", "space_group": "Pnma", "property": "refractive index and optical absorption", "method": {"name": "r²SCAN by independent particles, moved to HSE06's gap, without excitons, local fields, phonons or spin–orbit coupling", "program": "our DFT code"}, "notes": ["The onsets share the error of HSE06's gap. In our tests on 13 compounds of Ru, Rh or Os without moments, to which it gave under 2.3 eV, HSE06's gap was always wider than the measured one, by 0.35 eV on average.", "The remaining notes are on the crystal's structure and ground state.", "Pr is calculated as trivalent, with its 4f electrons held in the core, so their moment and levels are left out. Its PAW file is pslibrary's, regenerated with an added f projector that was set by agreement with VASP.", "Pr's filled 4f level can really lie above the anions' bands, and narrow the gap greatly."], "caution": "Some of these results are doubtful; see the notes after them.", "values": {"refractive_index_at_long_wavelengths": 2.68, "electronic_permittivity": 7.19, "refractive_index_at_589_nm": 3.01, "refractive_index_at_589_nm_by_polarisation": {"along a": 3.09, "along b": 2.93, "along c": 2.99}, "birefringence_at_long_wavelengths": 0.099, "birefringence_at_589_nm": 0.158, "abbe_number": null, "onset_of_direct_absorption_at_1_per_μm_eV": 2.46, "onset_above_band_gap_eV": 0.26, "onset_of_direct_absorption_at_10_per_μm_eV": 2.75, "direct_absorption_at_589_nm_per_μm": 0, "efficiency_of_an_ideal_solar_cell_0.5_μm_thick_by_direct_absorption_percent": 12.5}, "structure": {"cell": {"a": 5.819, "b": 7.847, "c": 5.418}, "sites": [["Pr", "4c", 0.072, 0.25, 0.4781], ["Rh", "4a", 0, 0, 0], ["O", "4c", 0.4709, 0.25, 0.6026], ["O", "8d", 0.1984, 0.5506, 0.6895]], "relaxed_in": "r²SCAN", "starting_structure": "a measured one from the Crystallography Open Database"}, "ground_state": {"method": "r²SCAN", "program": "our DFT code", "energy_above_hull_meV_per_atom": 0, "magnetic_order_without_4f_moments": "none"}, "notes_on_the_results": {"notes": ["The shift to HSE06's gap, of 1.35 eV, is probably set by d or f levels. It would then be false for the other transitions, and this spectrum far from the real one.", "Every transition is moved up by 1.35 eV, which makes the least direct gap 2.20 eV, as in HSE06. That is also its band gap.", "The transition across r²SCAN's least direct gap, at Γ, is forbidden or nearly so: its Kane energy 2|p|²/m is under 0.01 eV. The first transition at that point whose mean Kane energy is 1 eV or more lies 3.01 eV higher.", "Some polarisation reaches 1 per μm at 2.41 eV, and at 2.52 eV all of them do, a spread of 0.11 eV. By axis, it is first reached at 2.41 eV along a, 2.52 eV along b and 2.47 eV along c.", "Up to 9 eV, the mean ε₂, smoothed, has peaks of 11 at 3.3 eV and 6.1 at 7.1 eV.", "The mean index rises by 0.5009 from 656 to 486 nm, for an Abbe number of 4.0, which doesn't count, since the crystal absorbs at or near those wavelengths.", "Sunlight (AM1.5G) offers 10.7 mA/cm² above the band gap of 2.20 eV, of which a film 500 nm thick on a mirror, with no reflection at its front, absorbs 7.2. With only the radiative loss of a perfect absorber with that gap, a film's efficiency would be 12.5%. That is as uncertain as the absorption near the edge.", "The shift exceeds the gap that it corrects, so the strength of the absorption near the edge is uncertain. The 4f electrons of Pr are held in the core, so every transition from or to them is missing, and the real crystal can absorb light below these onsets.", "The remaining notes are on the crystal's structure and ground state.", "In our tests on compounds of Rh, Ir, Pd, Pt or Au with oxygen or a halogen, so narrow a gap in r²SCAN was typically 45 to 65% narrower than HSE06's, which may itself be too wide."], "on_the_method": {"known_error": "In our test on pyrite, in which so large a shift was set by d levels, this method put the edge of absorption over 1 eV too high."}}, "run_times": {"this_property": ["Our DFT code, HSE06 single point (20 atoms, 64 k-points): 2.3 min on 16 vCPUs (AMD EPYC).", "Our DFT code, r²SCAN single point with independent-particle optics, 2 runs (20 atoms, 144 k-points): 37 s (1 k-point for the optics, 66 empty bands) and 12 min (96 empty bands) on 4 vCPUs (AMD EPYC).", "Together these used 88 vCPU-minutes."]}}